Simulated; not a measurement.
{"material": "amorphous As₅Se₆₈Te₂₇", "nominal_atomic_percent": {"As": 5.0, "Se": 68.0, "Te": 27.0}, "how_its_cells_were_made": "A learned potential (a NEP) cooled 6 melts of about 100 atoms (starting temperature 1200 K) at 0.7 K/ps, under 0.3 GPa, and another, PET-MAD, annealed them. VASP, in r²SCAN+rVV10 without spin, then relaxed each glass's atoms and volume at 0 K. The melts were cooled under a load, which was chosen to bring six trial glasses near their measured densities. So fast a quench leaves more disorder than a real glass has, and the composition may really crystallise or unmix.", "cell": "Number 4 of 6. One cell's values scatter about the glass's.", "atoms_in_the_cell": {"As": 6, "Se": 69, "Te": 27}, "structure": {"method": "A learned potential's quench, last relaxed in r²SCAN+rVV10 by our DFT code.", "cubic_cell_side_angstrom": 14.949, "positions_angstrom": {"As": [[5.46, 7.53, 14.25], [0.67, 13.96, 7.77], [11.46, 5.04, 10.98], [0.01, 10.19, 13.85], [4.5, 11.65, 10.05], [4.98, 10.74, 0.96]], "Se": [[14.18, 1.91, 1.52], [6.8, 11.03, 9.99], [0.91, 14.65, 4.1], [11.01, 7.37, 5.35], [5.82, 8.49, 1.45], [9.15, 11.08, 0.09], [8.74, 14.64, 12.86], [8.11, 11.7, 2.06], [8.04, 8.7, 12.98], [3.28, 6.77, 0.2], [13.38, 10.08, 12.02], [8.26, 5.6, 11.43], [7.55, 2.58, 4.76], [2.04, 4.48, 9.52], [5.6, 6.01, 8.65], [11.37, 6.97, 12.5], [0.73, 6.37, 8.92], [11.1, 1.95, 6.73], [7.78, 8.82, 4.25], [4.92, 2.52, 14.86], [3.58, 9.51, 9.53], [5.72, 14.57, 2.39], [8.24, 14.9, 10.59], [13.81, 10.47, 6.28], [13.74, 4.29, 11.11], [13.25, 14.11, 7.58], [13.63, 7.7, 12.51], [9.39, 7.36, 3.47], [3.97, 5.82, 4.86], [13.05, 12.04, 4.75], [4.72, 10.54, 13.57], [10.29, 1.41, 2.32], [0.19, 7.77, 1.54], [7.72, 14.01, 1.46], [12.24, 13.75, 0.04], [3.97, 0.47, 9.73], [1.57, 7.23, 6.93], [8.86, 12.05, 4.96], [10.12, 11.62, 12.07], [0.64, 13.54, 10.13], [8.38, 8.04, 7.98], [6.97, 4.49, 13.06], [14.46, 14.52, 2.14], [11.75, 6.49, 9.11], [5.09, 13.99, 13.42], [12.22, 5.97, 2.87], [9.68, 14.24, 5.1], [2.88, 13.41, 3.74], [10.06, 9.02, 6.65], [11.11, 4.22, 6.18], [7.09, 5.8, 0.04], [12.87, 5.12, 7.53], [7.21, 3.84, 6.68], [5.55, 1.96, 8.95], [0.61, 12.59, 13.66], [0.12, 3.76, 5.35], [8.02, 11.79, 7.28], [12.04, 11.59, 0.93], [3.3, 2.66, 3.37], [13.61, 3.21, 13.2], [11.69, 5.85, 0.57], [13.49, 13.41, 12.98], [1.72, 9.07, 12.58], [5.37, 1.43, 12.87], [2.59, 10.35, 1.29], [0.27, 0.94, 10.41], [4.8, 4.42, 3.16], [5.38, 11.55, 5.84], [1.79, 6.93, 3.31]], "Te": [[1.19, 11.41, 7.01], [10.47, 14.47, 9.49], [9.18, 2.7, 0.41], [14.14, 11.42, 2.46], [10.5, 10.05, 10.2], [4.05, 1.44, 5.54], [12.93, 0.67, 5.42], [14.93, 6.15, 5.07], [4.02, 5.57, 10.7], [2.4, 2.88, 14.88], [6.55, 7.45, 6.13], [14.07, 5.27, 14.75], [10.44, 12.01, 8.13], [1.15, 10.04, 10.21], [7.48, 11.18, 12.79], [4.17, 12.9, 7.66], [2.48, 1.46, 11.63], [2.18, 10.88, 3.75], [12.37, 2.74, 3.07], [13.08, 8.5, 2.78], [2.25, 5.24, 13.41], [10.44, 1.61, 13.23], [4.59, 3.73, 7.13], [3.79, 14.02, 0.57], [4.35, 9.26, 5.31], [7.23, 0.17, 5.47], [6.85, 7.65, 10.84]]}}, "density": {"method": "The volume that VASP's r²SCAN+rVV10 gave after the learned potential's quench.", "known_error": "It was about 4% under the measured density in 32 chalcogenide glasses and films.", "g_per_cm3": 4.64}, "thermal_conductivity": {"method": "Calculated by the harmonic theory of Allen and Feldman, in r²SCAN+rVV10 without spin, by our plane-wave PAW DFT code. That relaxed the cell's atoms again at its volume, to 0.003 eV/Å, and found its force constants by perturbation theory, at 300 eV and Γ. They were interpolated to 4×4×4 wavevectors, with the long-ranged forces of the Born charges. A mode's diffusivity sums its couplings to the others by the heat flux, and we gave that sum's delta function a Gaussian's standard deviation of 0.31 meV, which is four spacings of the lower half of the modes. The modes have Bose–Einstein statistics, and the structure is frozen at every temperature. Anharmonicity, the long free paths of sound waves, any electrons' heat and a film's interfaces are left out.", "known_error": "It usually reads low, and it failed its check on changes. For about 35 chalcogenide glasses and films at room temperature, it gave a median of about 0.75 of the measured value, and 0.6 to 1.15 for eight in ten. Most bulk selenides read about 0.7, as did Ge₂Sb₂Te₅, the best-measured film, while one laboratory's films and two Te-rich glasses mostly read high. It followed the changes among bulk Ge–Ga–Se glasses, but among like tellurides it did worse than assuming none. Other temperatures are unchecked, and many such glasses soften or crystallise below 600 K.", "cautions": ["Some of these results are doubtful; see the notes after them."], "at_300_k_w_per_m_k": 0.131, "along_x_y_and_z_at_300_k_w_per_m_k": [0.122, 0.121, 0.15], "by_temperature_w_per_m_k": {"100 K": 0.123, "150 K": 0.128, "200 K": 0.129, "250 K": 0.13, "300 K": 0.131, "400 K": 0.131, "500 K": 0.132, "600 K": 0.132}, "notes_on_the_results": {"cautions": ["In this cell, some interpolated modes away from Γ are imaginary, and are left out."]}}, "dielectric_response": {"method": "Perturbation theory in r²SCAN+rVV10 by our DFT code, on one shifted k-point, with the ions' part from the harmonic modes at Γ. One soft mode can dominate that part in a cell.", "known_error": "These weren't checked against measurements, and defect levels in a quenched cell's gap can inflate them. In 99 chalcogenide cells the electronic constant was a median 6% above that of a method in VASP, and the static one 9%. In this cell, the program warned that the k-points may be too few for this response.", "electronic_dielectric_constant": 11.9, "static_dielectric_constant": 21.8, "mean_born_charges_e": {"As": 1.67, "Se": -0.58, "Te": 1.12}}, "run_times": ["r²SCAN+rVV10 relaxation, perturbation theory with a field and Allen–Feldman sums in our DFT code (102 atoms): 3,224 s on 16 vCPUs (AMD EPYC)."]}